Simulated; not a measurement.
{"material": "rutile TiO₂ with 1 Te for Ti in 8 formula units, stress-free", "wanted": "its permittivity, soft modes and gap, as a capacitor's dielectric", "series": ["rutile TiO₂ with 1 M for Ti in 8 formula units, stress-free: M changes", "rutile TiO₂ with n times 1 Te for Ti, in the lowest arrangement found, stress-free: the share changes", "rutile TiO₂ with n times 1 Te for Ti, with its cations in a quasi-random order, stress-free: the share changes"], "method": "Plane-wave PAW DFT in VASP 6.6.1 (a patched build, r10), at 0 K and without spin, in a neutral periodic cell, Ti₇TeO₁₆. It has a cutoff of 600 eV, mostly the GW potentials, a correction for Pulay stress, and 16 k-points, moved a quarter of a step off Γ. The learned potential PET-MAD searched for distortions from 34 shaken starts, and PBEsol relaxed its lowest 3 minima and went on from the lowest. Each functional relaxed the atoms and the lattice itself, and went on downhill wherever a vibration at Γ was unstable, alone or with a strain, whose stiffness was taken from the learned potential. So only distortions with this cell's period were tried. Force constants are by central differences: along all 69 directions in PBEsol, and along the soft and polar ones (19 in r²SCAN+rVV10 and 15 in the LDA) in the others, with PBEsol's between the rest. Optical permittivities and Born charges are by perturbation theory, which VASP doesn't have for meta-GGAs. So each permittivity that is labelled r²SCAN+rVV10 has that functional's structure and forces, but PBEsol's optical part and Born charges on that structure. For fields of 1 MV/cm, the atoms are relaxed at fixed strain under the field's forces on their zero-field Born charges, with the symmetry that the field leaves. Gaps are on a finer mesh through Γ. A hybrid's is for the r²SCAN+rVV10 structure, as PBEsol's gap there plus the hybrid's change from it on a coarse mesh. The dielectric-dependent hybrid is PBE0 with its share of exact exchange set to 1 over PBEsol's mean optical permittivity there.", "definitions": "Permittivities are relative and at fixed strain, for one domain with classical ions at 0 K, and have no part from moving walls, hopping defects or carriers. a, b and c are the conventional axes of the ideal rutile structure, as this cell deforms them. Where it shears them, values along a, b and c are along the three perpendicular directions that lie nearest to them. A mean is a third of the trace. A numerical range is for every force constant being 0.1 eV/Å² stiffer or softer, and a permittivity is given as over a value where a direction that carries a dipole is too flat to resolve. The permittivity between two fields is the change in electric displacement over the change in field, each applied to the relaxed cell. An axis's soft mode is the lowest transverse vibration that gives at least a tenth of the ions' permittivity along it, or else the one that gives most. Where several give about a tenth, a slight change in the forces can change which that is. A negative frequency is an imaginary one. A polar distortion is one that allows a polarisation which the ions on their ideal sites wouldn't, and may be only a dopant's off-centring. Shifts are from the nearest ideal sites, less the anions' mean shift. Their polarisation has no part from the electrons, and includes that of the atoms that move around a dopant or vacancy, which isn't ferroelectricity. Space groups hold within 0.012 Å, and coordinations are Hoppe's effective ones. A cell's framework is the bonds of the cations on Ti's sites, up to 1.3 times each one's mean length. The cell counts as its phase while it keeps most of the ideal framework's bonds, gains few others, and keeps roughly its shape, so it may be tilted, distorted, or rebuilt around a dopant.", "known_errors": ["Against measurements, where the first method is judged by marks that were set beforehand. In these checks alone, a cell with any polar distortion counts as having a 1/ε of 0, since none of the measured crystals is ferroelectric.", "1/ε of rutile, anatase, SnO₂ and GeO₂ at room temperature, in r²SCAN+rVV10, PBEsol and the LDA: 7 values are off by a mean 27%, 31% and 21%, or with signs −23%, −31% and −19% (mark 20%). That misses.", "1/ε of rutile, titanates and BaZrO₃ under 50 K, in r²SCAN+rVV10, PBEsol and the LDA: 6 values are off by a mean 32%, 49% and 31%, or with signs −27%, −49% and −2.7% (mark 20%). That misses.", "1/ε between undoped oxides or their axes, in r²SCAN+rVV10, PBEsol and the LDA: 20 changes are off by 23%, 24% and 26% of their mean size (mark 50%); the sign is right in 20, 20 and 20 of 20 (mark 80%). That passes. Scored again afterwards, with each polar cell's own permittivity: 20 changes are off by 24%, 26% and 26% of their mean size; the sign is right in 20, 19 and 20 of 20.", "1/ε with doping or alloying, in rutile, perovskites and MgO, where Al in rutile has only a sign, in r²SCAN+rVV10, PBEsol and the LDA: 7 changes are off by 132%, 122% and 136% of their mean size (mark 50%); the sign is right in 8, 5 and 7 of 10 (mark 80%). That misses. Scored again afterwards, with each polar cell's own permittivity: 7 changes are off by 62%, 72% and 63% of their mean size; the sign is right in 8, 6 and 7 of 10.", "SrTiO₃'s permittivity between ±1 MV/cm at room temperature, from a fit that is probably extrapolated, and which of two directions in rutile a field lowers more, in r²SCAN+rVV10, PBEsol and the LDA: 1 value is off by 39%, 54% and 17%, or with signs 39%, 54% and 17% (mark 30%); the sign is right in 1, 1 and 1 of 1 (mark 100%). That misses.", "Undoped oxides' soft modes at room temperature, in r²SCAN+rVV10, PBEsol and the LDA: 11 values are off by a mean 17%, 27% and 15%, or with signs −14%, −27% and −9% (mark 15%). That misses.", "Undoped oxides' lattice constants at room temperature, in r²SCAN+rVV10, PBEsol and the LDA: 12 values are off by a mean 0.2%, 0.3% and 1.2%, or with signs −0.2%, −0.3% and −1.2% (mark 0.5%). That passes.", "Undoped oxides' optical permittivity, which for the first method is PBEsol's on its structure, in r²SCAN+rVV10, PBEsol and the LDA: 7 values are off by a mean 15%, 16% and 15%, or with signs 15%, 16% and 15% (mark 10%). That misses.", "Undoped oxides' gaps, mostly optical ones, in HSE06, the dielectric-dependent hybrid, r²SCAN+rVV10, PBEsol and the LDA: 18 values are off by a mean 8%, 6%, 29%, 42% and 40%, or with signs −2.6%, 3.0%, −29%, −42% and −40% (mark 10%); 11 changes are off by 38%, 20%, 38%, 48% and 43% of their mean size (mark 50%); the sign is right in 10, 11, 10, 9 and 10 of 11 (mark 80%). That passes.", "Undoped rutile TiO₂ is much too soft here. Its permittivity in r²SCAN+rVV10 is about 270 along a and 440 along c, against a measured 90 and 167 at room temperature, and 115 and 251 at 4 K (Samara and Peercy). So it probably turns polar too readily with strain or dopants. In PBEsol even the stress-free crystal distorts, by its vibration at (½, ½, ¼), which the real one doesn't.", "A ferroelectric cell's permittivity is that of one frozen domain. So a dopant or strain that makes it more polar can lower it here, and yet raise it at room temperature, by bringing the Curie point nearer. No such permittivity has a check against measurements.", "A finer k-mesh moved a soft mode's force constant by up to 0.1 eV/Å² in rutile, anatase and SrTiO₃, which is about 3% of a permittivity of 100, and 30% of one of 1,000. Equivalent axes can differ by as much. Four cases were repeated whole on finer meshes, which moved their gaps by under 1%.", "In the first 63 repeats in Quantum ESPRESSO, with other potentials, PBEsol's 1/ε differed by a median 3%. Soft crystals differed more: KTaO₃'s permittivity was about 330 here and 2,500 there, and BaO's 109 and 75.", "A doped cell is one arrangement, and not an average over them. So the arrangement, and the cell's shape, can decide the sign of a change, and of a trend with the share.", "The learned potential slightly favours polar forms. Of the first 135 cells that were searched again from another seed, two ended lower, by 1 and 4 meV per formula unit. "], "doubts": ["Some of these results are doubtful; see the notes after them."], "static_permittivity_along_a_b_c": {"r²SCAN+rVV10": [182, 182, 970], "PBEsol": [206, 206, 466], "LDA": [226, 226, 340]}, "mean_static_permittivity": {"r²SCAN+rVV10": 444, "PBEsol": 292, "LDA": 264}, "principal_static_permittivities": {"r²SCAN+rVV10": [160, 202, 970], "PBEsol": [188, 199, 489], "LDA": [110, 253, 429]}, "optical_permittivity_along_a_b_c": {"PBEsol on the r²SCAN+rVV10 structure": [7.77, 7.77, 10.16], "PBEsol": [7.83, 7.83, 10.06], "LDA": [8.48, 8.48, 10.66]}, "along c (the most polarisable axis in PBEsol)": {"static_permittivity's_numerical_range": {"r²SCAN+rVV10": [780, 1300], "PBEsol": [415, 530], "LDA": [314, 372]}, "permittivity_between_fields_of_±1_MV_per_cm": {"r²SCAN+rVV10": 403, "PBEsol": 375, "LDA": 294}, "polarisation_gained_in_each_field_uC_per_cm2": {"r²SCAN+rVV10": [32.36, 38.81], "PBEsol": [30.52, 35.63], "LDA": [25.96, 25.96]}, "energy_stored_in_each_field_J_per_cm3": {"r²SCAN+rVV10": [12.35, 12.43], "PBEsol": [13.41, 13.48], "LDA": [12.01, 12.01]}}, "soft_mode_along_a_b_c_per_cm": {"r²SCAN+rVV10": [43, 43, 50], "PBEsol": [53, 53, 77], "LDA": [83, 83, 83]}, "its_share_of_the_ions'_permittivity": {"r²SCAN+rVV10": [0.12, 0.12, 0.69], "PBEsol": [0.27, 0.27, 0.42], "LDA": [0.52, 0.52, 0.34]}, "the_cell's_lowest_and_highest_optical_vibration_per_cm": {"PBEsol": [44, 772]}, "gap_eV": {"r²SCAN+rVV10": 1.04, "PBEsol": 0.93, "LDA": 0.74, "HSE06": 1.91, "dielectric-dependent hybrid": 1.7}, "dielectric-dependent_hybrid's_share_of_exact_exchange": 0.117, "space_group": {"r²SCAN+rVV10": "Cm, with a polar distortion", "PBEsol": "Cm, with a polar distortion", "LDA": "C2/m"}, "a_b_c_A": {"r²SCAN+rVV10": [4.637, 4.637, 3.008], "PBEsol": [4.647, 4.647, 2.997], "LDA": [4.598, 4.598, 2.977]}, "angles_deg": {"r²SCAN+rVV10": [90.0, 90.0, 90.7], "PBEsol": [89.9, 90.1, 90.8], "LDA": [90.0, 90.0, 90.4]}, "volume_per_formula_unit_A3": {"r²SCAN+rVV10": 32.33, "PBEsol": 32.36, "LDA": 31.46}, "mean_polar_shift_of_Ti_along_a_b_c_A": {"r²SCAN+rVV10": [0.004, -0.004, 0.008], "PBEsol": [0.0, 0.0, 0.007], "LDA": [0.0, 0.0, 0.0]}, "polarisation_of_the_ions'_shifts_by_formal_charges_uC_per_cm2": {"r²SCAN+rVV10": 3.3, "PBEsol": 1.6, "LDA": 0.0}, "what_explains_them_in_r²SCAN+rVV10": {"by_element": {"Ti": {"mean_bond_A": 1.957, "shortest_bond_A": 1.871, "coordination": 5.8, "largest_shift_A": 0.15, "mean_PBEsol_born_charge_along_a_b_c_e": [6.03, 6.03, 7.75]}, "Te": {"mean_bond_A": 2.08, "shortest_bond_A": 1.933, "coordination": 5.6, "largest_shift_A": 0.08, "mean_PBEsol_born_charge_along_a_b_c_e": [6.13, 6.13, 7.98]}, "O": {"largest_shift_A": 0.16, "mean_PBEsol_born_charge_along_a_b_c_e": [-3.02, -3.02, -3.89]}}, "framework's_bonds": {"ideal": 48, "lost": 0, "new": 0}, "valence_edge": {"over_the_mean_potential_at_the_oxygen_cores_eV": 124.17, "elements'_shares": {"O": 0.58, "Te": 0.22, "Ti": 0.2}}, "conduction_edge": {"over_the_mean_potential_at_the_oxygen_cores_eV": 125.21, "elements'_shares": {"Ti": 0.96}}}, "changes": {"from": "rutile TiO₂, stress-free", "1000 over the mean static permittivity": {"r²SCAN+rVV10": -0.8, "PBEsol": 1.3, "LDA": -0.3, "methods_agree_on_the_sign": "no"}, "the permittivity between fields of ±1 MV/cm along the most polarisable axis": {"r²SCAN+rVV10": 99.0, "PBEsol": -40.0, "LDA": 22.0, "methods_agree_on_the_sign": "no"}, "the gap, in eV": {"r²SCAN+rVV10": -1.17, "PBEsol": -0.94, "LDA": -1.1, "HSE06": -1.49, "dielectric-dependent hybrid": -1.3, "methods_agree_on_the_sign": "yes"}}, "r²SCAN+rVV10_structure": {"cell_A": [[4.609, 4.609, 0.0], [4.665, -4.665, -0.002], [-4.635, 0.027, -6.015]], "fractional_positions": {"Ti": "0.3808 0.8997 0.7615; 0.8685 0.3572 0.7369; 0.2529 0.2627 0.5058; 0.6243 0.1138 0.2487; 0.9962 0.9991 0.9924; 0.7503 0.7305 0.5007; 0.4987 0.5095 0.9975", "Te": "0.1247 0.6359 0.2494", "O": "0.3768 0.1823 0.7537; 0.3725 0.5667 0.7450; 0.0607 0.7691 0.5252; 0.4645 0.7691 0.5252; 0.1250 0.2962 0.2500; 0.1248 0.9291 0.2496; 0.1894 0.4934 0.9757; 0.8783 0.0732 0.7567; 0.8742 0.6779 0.7484; 0.5522 0.2441 0.4944; 0.9422 0.2441 0.4944; 0.6254 0.4331 0.2509; 0.3082 0.0016 0.0066; 0.6984 0.0016 0.0066; 0.6244 0.8167 0.2489; 0.7863 0.4934 0.9757"}}, "notes_on_the_results": {"doubts": ["In r²SCAN+rVV10 a vibration that carries a dipole is so soft that the static permittivity along c (the most polarisable axis in PBEsol) is uncertain by more than 20%.", "The functionals differ more than twofold on the static permittivity along c (the most polarisable axis in PBEsol).", "The cell has a polar distortion in r²SCAN+rVV10 and PBEsol but not in the LDA, so their static permittivities lie on opposite sides of a polar instability.", "In r²SCAN+rVV10 and PBEsol the cell is polar, so its permittivity may be a frozen ferroelectric's, and far from that at room temperature.", "In PBEsol and the LDA the gap is under 1 eV, where a functional's error in it weighs heavily on the permittivity."]}, "run_times": ["a search with the learned potential PET-MAD, 4 runs (24 atoms): 87 to 187 s each on 16 vCPUs (AMD EPYC).", "PBEsol relaxation in VASP, 11 runs (24 atoms): 87 to 923 s each on 16 vCPUs (AMD EPYC, Intel Xeon).", "PBEsol forces on displaced atoms in VASP, 12 runs (24 atoms): 662 to 1,288 s each on 16 vCPUs (AMD EPYC, Intel Xeon).", "r²SCAN+rVV10 relaxation in VASP, 7 runs (24 atoms): 504 to 1,317 s each on 16 vCPUs (AMD EPYC).", "PBEsol permittivity and Born charges by perturbation theory in VASP, 3 runs (24 atoms): 595 to 1,195 s each on 16 vCPUs (AMD EPYC).", "r²SCAN+rVV10 forces on displaced atoms in VASP, 14 runs (24 atoms): 443 to 1,478 s each on 16 vCPUs (AMD EPYC, Intel Xeon).", "r²SCAN+rVV10 relaxation under constant forces in VASP, 9 runs (24 atoms): 864 to 1,873 s each on 16 vCPUs (AMD EPYC, Intel Xeon).", "r²SCAN+rVV10 levels on a fine mesh in VASP (24 atoms): 431 s on 16 vCPUs (AMD EPYC).", "PBEsol relaxation under constant forces in VASP, 2 runs (24 atoms): 648 to 840 s each on 16 vCPUs (AMD EPYC, Intel Xeon).", "PBEsol levels on a fine mesh in VASP, 5 runs (24 atoms): 179 to 482 s each on 16 vCPUs (AMD EPYC, Intel Xeon).", "LDA relaxation in VASP, 4 runs (24 atoms): 175 to 538 s each on 16 vCPUs (AMD EPYC, Intel Xeon).", "LDA forces on displaced atoms in VASP, 5 runs (24 atoms): 183 to 813 s each on 16 vCPUs (AMD EPYC, Intel Xeon).", "LDA permittivity and Born charges by perturbation theory in VASP (24 atoms): 2,279 s on 16 vCPUs (Intel Xeon).", "LDA relaxation under constant forces in VASP (24 atoms): 618 s on 16 vCPUs (AMD EPYC).", "LDA levels on a fine mesh in VASP (24 atoms): 213 s on 16 vCPUs (Intel Xeon).", "HSE06 single point in VASP, 4 runs (24 atoms): 503 to 1,031 s each on 32 vCPUs (AMD EPYC, Intel Xeon).", "dielectric-dependent hybrid single point in VASP (24 atoms): 507 s on 32 vCPUs (AMD EPYC)."]}